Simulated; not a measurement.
{"formula": "Ge3P4", "space_group": "P-43m", "property": "lattice thermal conductivity", "of": {"temperature_K": 300}, "method": {"name": "the phonons' Boltzmann equation with three-phonon, four-phonon and isotope scattering, and wave-like tunnelling between branches, on forces from r²SCAN", "program": "The DFT code, phono3py 4.13 and FourPhonon 1.3, with our own scripts for the force constants", "known_error": "In our test of r²SCAN near 300 K on 44 crystals that are bonded in three dimensions, it lay typically 13% above single crystals' measured values and 50% above polycrystals', and one in ten was off by a factor of 2."}, "notes": ["The conductivity is a mean over directions, for the perfect lattice as it is at 0 K, whether or not that survives to this temperature.", "The force constants were fitted to the forces in 84 randomly displaced supercells, with Born charges found by perturbation theory with r²SCAN.", "The strongest bonds set the cubic forces' share, which says little of a loosely held atom.", "The carriers' medians are weighted by the heat that each mode carries, and that of the free path needn't be the product of the other two. These medians follow whichever modes still carry the heat, so more scattering can raise them.", "Branches are counted from the lowest at each wavevector.", "The phonons' mesh has 1,331 wavevectors, and a listed mode's share of the heat is that of all its equivalent wavevectors together. The modes nearest Γ also stand for the longer waves that the mesh misses, so their shares, and those of the lowest frequencies, depend on the mesh.", "The grains' walls are taken to scatter every phonon.", "Wavevectors q are in the reciprocal axes of the conventional cell."], "caution": "The crystal's structure or ground state is in some doubt; see the notes after the results.", "values": {"conductivity_W_per_m_K": 25, "isotopically_pure_conductivity_W_per_m_K": 30, "conductivity_in_100_nm_grains_W_per_m_K": 12, "frequency_below_which_heat_is_carried_in_100_nm_grains_cm-1": {"50%": 92, "90%": 153}, "percent_of_heat_by_the_lowest_three_branches_in_100_nm_grains": 59, "lattice_thermal_diffusivity_mm2_per_s": 14, "isochoric_heat_capacity_MJ_per_m3_K": 1.79, "heat_carriers": {"median_free_path_nm": 100, "median_speed_km_per_s": 2.6, "median_lifetime_ps": 34, "percent_of_heat_capacity_that_carries_half_the_heat": 2.7}, "frequency_below_which_heat_is_carried_cm-1": {"50%": 76, "90%": 136}, "percent_of_heat_by_frequency_cm-1": {"0 to 40": 19, "40 to 60": 16, "60 to 80": 20, "80 to 100": 17, "100 to 120": 10, "120 to 140": 10, "140 to 160": 3, "over 160": 5}, "percent_of_heat_by_branch": {"1": 22, "2": 23, "3": 27, "4": 5, "5": 3, "6": 5, "7 to 21": 14}, "modes_that_carry_the_most_heat": [{"branch": 3, "at": "q = (1/11, 0, 0)", "equivalent_wavevectors": 6, "frequency_cm-1": 31, "speed_km_per_s": 5.2, "lifetime_ps": 260, "percent_of_heat": 7.0}, {"branch": 1, "at": "q = (1/11, 1/11, 0)", "equivalent_wavevectors": 12, "frequency_cm-1": 24, "speed_km_per_s": 2.9, "lifetime_ps": 320, "percent_of_heat": 4.4}, {"branch": 3, "at": "q = (2/11, 1/11, 0)", "equivalent_wavevectors": 24, "frequency_cm-1": 69, "speed_km_per_s": 4.6, "lifetime_ps": 54, "percent_of_heat": 3.0}, {"branch": 3, "at": "q = (1/11, 1/11, 0)", "equivalent_wavevectors": 12, "frequency_cm-1": 46, "speed_km_per_s": 5.3, "lifetime_ps": 53, "percent_of_heat": 2.5}, {"branch": 2, "at": "q = (1/11, 1/11, 0)", "equivalent_wavevectors": 12, "frequency_cm-1": 31, "speed_km_per_s": 3.7, "lifetime_ps": 72, "percent_of_heat": 1.7}, {"branch": 1, "at": "q = (1/11, 0, 0)", "equivalent_wavevectors": 6, "frequency_cm-1": 22, "speed_km_per_s": 3.6, "lifetime_ps": 140, "percent_of_heat": 1.7}, {"branch": 2, "at": "q = (1/11, 0, 0)", "equivalent_wavevectors": 6, "frequency_cm-1": 22, "speed_km_per_s": 3.6, "lifetime_ps": 140, "percent_of_heat": 1.7}, {"branch": 1, "at": "q = (2/11, 1/11, 0)", "equivalent_wavevectors": 24, "frequency_cm-1": 40, "speed_km_per_s": 3.2, "lifetime_ps": 60, "percent_of_heat": 1.7}], "heat_capacity_weighted_anharmonic_linewidth_percent_of_frequency": 0.28, "cubic_forces_at_classical_thermal_displacements_percent_of_harmonic": 16, "four_phonon_percent_of_heat_carrying_phonons_scattering": 7, "tunnelling_percent_of_conductivity": 0}, "structure": {"cell": {"a": 5.226}, "sites": [["Ge", "3c", 0, 0.5, 0.5], ["P", "4e", 0.2228, 0.2228, 0.2228]], "relaxed_in": "r²SCAN", "starting_structure": "a calculated one from the Alexandria database"}, "ground_state": {"method": "r²SCAN", "program": "dft", "energy_above_hull_meV_per_atom": 45, "magnetic_order": "none"}, "notes_on_the_results": {"notes": ["The conductivity would be 8% higher without four-phonon scattering, and 2% lower in the relaxation-time approximation.", "Our own correction for the longest sound waves, which phono3py's mesh samples poorly, gives 9% of the conductivity.", "By the fitted force constants, the lowest optical mode at Γ is 107 cm⁻¹, with 73% of its kinetic energy on Ge and 27% on P; and the lowest mode of the waves that double the cell, at R, is 58 cm⁻¹, with 66% of its kinetic energy on Ge and 34% on P. A mode can be low because its atoms are heavy, so these shares needn't show which atom is held most loosely.", "A separate calculation of its harmonic spectrum, by frozen waves, found no imaginary mode at its own wavevectors.", "The remaining notes are on the crystal's structure and ground state.", "In r²SCAN, a gap as narrow as this crystal's is often half the real one, or less."]}, "run_times": {"this_property": ["Drawing of randomly displaced supercells: 1 s on 4 vCPUs (AMD EPYC).", "r²SCAN single point, 88 runs: from 5 s (21 atoms, 48 k-points) to 24 s (35 atoms, 60 k-points) on 16 vCPUs (AMD EPYC), summing to 20 min.", "r²SCAN DFPT permittivity and Born charges with their ground state (7 atoms, 256 k-points, 14×14×14 k-mesh for the density and further k-points of its own for the field's response): 64 s on 4 vCPUs (AMD EPYC).", "phono3py and FourPhonon, phonon Boltzmann transport with three-phonon scattering and randomly sampled four-phonon processes, after a fit of force constants to given forces (7 atoms, 1,331 three-phonon q-points): 66 s on 16 vCPUs (AMD EPYC).", "Together these used 5.7 vCPU-hours."]}}